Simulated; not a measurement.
{"material": "amorphous SiO₂/largely crystalline HfO₂ with an oxide layer of 50% Gd and 50% Nb", "family": "dipole layers between amorphous silica and largely crystalline hafnia", "design": {"dopant": "Nb", "codopant": "Gd", "share": 50}, "added_cations_1e14_per_cm2": {"Gd": 3.63, "Nb": 3.63}, "method": "Learned potentials made this structure. NEP89 quenched the two films, and PET-MAD relaxed them, and then, with every mass set to 25 u, melted the middle of the stack at 5000 K, held it at 3200 K for 4.5 ps, cooled it to 1400 K in 9 ps and then to 100 K, and relaxed it. r²SCAN in VASP at 420 eV (PAW, Γ point, dipole correction) then relaxed it for up to 12 steps, towards 0.12 eV/Å. Atoms tagged 0 stayed where the potentials put them, and those tagged 2 moved as one body. A threshold shift is the vacuum step of a blank, which is the same stack with a layer of HfO₂, less this stack's. The learned potential is poor for open 4f shells, so it melted Y in place of Gd, and only the DFT relaxation tells the two apart. There Gd is trivalent, with its 4f electrons held in the core, so their levels are left out of the gap. Our DFT code has no PAW file of Eu, Gd or Yb with 4f in the core, so VASP calculated these cells. The undoped ones are our DFT code's.", "check_against_measurements": "This method missed its check: for six elements, differences between mean shifts were 0.32 V off, where 0.25 was allowed and predicting no change gives 0.44. That supports a large change's direction, and not its size. The other quantities are unchecked. Measured with Gd alone, in other stacks: about −0.35 V from a cap of unknown dose, though +0.11 V without the gate's silicon overlayer (Caraveo-Frescas et al., Applied Physics Letters, 2012). No measured shift was compared for Nb.", "limits": "There is no silicon channel, gate metal or fixed charge, and the layer was put at the interface by hand. The potentials have no explicit long-range electrostatics. PET-MAD's energies favour large dipoles more than r²SCAN's do, so it probably exaggerates differences between layers. The slab's free faces can set its gap. The melt's height is fixed by an assumed volume for each oxide, which the added thickness mostly repeats.", "note": "This is one small glass. Its step scatters from glass to glass by 0.6 to 1.2 V, depending on the layer, so only the mean of many is a prediction. A state's shares are of its weight inside VASP's PAW spheres, and another division would give other shares.", "zero_of_the_shifts": "The blank only adds HfO₂ to HfO₂, which should shift nothing, yet its vacuum step lies 0.26 ± 0.05 V from that of the stack with no layer, for an unknown cause. So the zero of these shifts is unsure by about that much, and those from the blank were mostly more negative than the measured ones. This layer's mean shift is negative from the blank and positive from the stack with no layer, so the calculation doesn't show which way it moves a threshold.", "threshold_shift_of_all_cells_V": {"mean": -0.213, "standard_error": 0.074, "cells": 127, "mean_from_the_stack_with_no_layer": 0.05}, "r2SCAN": {"vacuum_step_hafnia_less_silica_eV": -1.461, "slab_gap_eV": 3.166, "highest_filled_state_shares": {"Si": 0.0, "O": 0.9, "Hf": 0.08, "Gd": 0.01, "Nb": 0.01}, "lowest_empty_state_shares": {"Si": 0.01, "O": 0.13, "Hf": 0.03, "Gd": 0.01, "Nb": 0.82}, "threshold_shift_V": 0.22, "largest_force_left_eV_per_angstrom": 0.239, "dopants": {"Gd": {"effective_coordination_number": 5.31, "oxygen_bond_angstrom": 2.291, "share_of_its_oxygens_on_Si": 0.47, "share_of_its_oxygens_on_Hf": 0.29}, "Nb": {"effective_coordination_number": 4.87, "oxygen_bond_angstrom": 1.956, "share_of_its_oxygens_on_Si": 0.25, "share_of_its_oxygens_on_Hf": 0.5}}, "Si_O_Si_bridges": 42, "oxygens_on_one_Si": 11, "O_O_bonds": 0}, "structure_from_the_learned_potentials": {"cell_angstrom": [10.5, 10.5, 30.0], "elements": "Si Si O O O O Si Si O Si Si Si O O Si O O O O O Si Si Si O Si Si O O Si Si O Si O O O O O Si Si O O O O O O O O O O O Si O Si O O O Si O O O Si O O O O O O O O Si Si O O O O O Hf Hf Hf O O O Hf O O O O O Hf O Hf O Hf O O O O Hf O O Hf O Hf Hf Hf O O Hf Hf O Hf O O O O O Hf O O O O O Hf Hf Hf O Hf O Hf O O O O O O Hf O O O O O Hf O Hf Gd O O O O O O Gd O O Nb O Nb Nb Gd O Gd O Nb O O O O O", "tags": "111011101000100000101010100111110001000011100110010010100101111001100101112111111212122221212121122212221112112222121112212121122211112222221121111111111111111111111111", "positions_angstrom": [[1.856, 0.124, 12.582], [8.176, 1.015, 9.376], [1.716, 5.686, 9.689], [2.651, 1.291, 7.403], [4.383, 1.304, 15.696], [8.004, 7.938, 13.025], [6.56, 10.442, 13.187], [8.625, 1.405, 6.294], [2.946, 9.58, 13.223], [2.862, 2.906, 7.334], [1.826, 6.92, 8.687], [10.411, 3.842, 6.244], [5.544, 1.127, 13.051], [6.499, 3.457, 7.567], [7.624, 4.631, 7.611], [4.256, 3.054, 6.412], [7.015, 5.874, 6.787], [8.949, 10.359, 5.871], [9.404, 0.61, 10.381], [7.37, 8.236, 5.746], [9.47, 0.676, 12.005], [3.783, 0.12, 7.441], [2.741, 4.497, 10.082], [3.461, 9.398, 6.41], [6.895, 7.831, 11.888], [7.291, 8.768, 8.952], [8.755, 1.414, 7.937], [9.689, 9.913, 15.244], [4.022, 8.551, 12.574], [7.49, 3.91, 10.395], [7.995, 0.176, 12.448], [5.144, 5.161, 11.725], [2.096, 7.242, 5.54], [6.136, 8.044, 8.062], [7.091, 1.838, 5.808], [4.648, 4.601, 13.137], [9.135, 4.276, 7.157], [0.604, 6.722, 6.028], [6.324, 7.329, 6.598], [3.176, 3.6, 8.792], [2.014, 1.429, 13.525], [0.23, 10.306, 12.54], [7.558, 2.347, 10.013], [7.843, 4.937, 9.175], [9.776, 2.42, 5.662], [7.478, 8.136, 10.42], [3.717, 8.43, 10.997], [1.421, 3.504, 6.827], [3.222, 7.095, 7.863], [8.525, 4.254, 11.593], [3.409, 7.758, 6.385], [8.639, 8.682, 7.993], [8.718, 3.515, 13.021], [4.869, 7.239, 5.876], [0.511, 2.45, 16.08], [10.0, 7.893, 5.763], [8.78, 8.806, 6.344], [2.217, 0.085, 10.974], [7.026, 10.352, 9.2], [6.024, 4.003, 11.019], [0.051, 5.72, 14.605], [6.112, 6.46, 11.804], [2.075, 3.555, 11.171], [5.224, 0.85, 7.216], [3.758, 9.966, 8.902], [4.112, 7.263, 13.423], [3.963, 5.391, 10.667], [0.204, 5.249, 5.407], [0.657, 6.54, 7.645], [2.79, 9.368, 10.044], [5.748, 2.313, 6.695], [1.642, 8.383, 9.423], [9.053, 5.789, 20.686], [6.154, 0.766, 18.631], [7.963, 2.365, 24.587], [7.526, 7.802, 16.238], [7.678, 5.534, 19.145], [4.99, 4.017, 20.463], [5.366, 7.593, 20.109], [3.262, 4.394, 19.56], [6.299, 2.333, 20.883], [2.713, 5.87, 24.581], [10.097, 7.594, 20.414], [10.405, 2.368, 24.53], [0.713, 1.074, 18.717], [7.965, 5.864, 24.582], [2.706, 9.369, 24.585], [10.359, 7.621, 22.573], [9.11, 7.617, 24.16], [9.032, 9.987, 17.826], [6.523, 9.365, 23.06], [0.905, 2.401, 20.895], [9.11, 0.614, 24.162], [1.129, 5.865, 20.926], [7.636, 4.112, 22.771], [5.808, 6.308, 18.474], [9.03, 9.31, 20.64], [3.857, 0.616, 24.16], [5.109, 0.615, 22.575], [7.638, 0.613, 22.774], [2.378, 2.326, 19.298], [5.11, 7.614, 22.573], [3.857, 7.618, 24.157], [3.859, 4.117, 24.162], [10.354, 0.399, 20.472], [6.105, 9.446, 20.856], [9.704, 2.204, 12.638], [1.273, 5.87, 23.054], [7.662, 9.568, 19.13], [6.168, 5.784, 20.877], [6.523, 5.864, 23.059], [7.637, 7.616, 22.772], [5.109, 4.115, 22.577], [10.36, 0.616, 22.574], [0.997, 9.315, 20.931], [10.406, 5.869, 24.527], [2.272, 6.134, 18.794], [3.492, 0.494, 19.148], [0.575, 7.212, 18.774], [2.387, 7.62, 22.766], [2.388, 0.619, 22.769], [2.922, 6.172, 17.01], [6.522, 2.362, 23.06], [7.52, 2.27, 18.815], [1.27, 9.37, 23.055], [6.299, 3.888, 18.904], [5.028, 0.742, 20.445], [10.401, 9.37, 24.53], [1.274, 2.368, 23.057], [2.712, 2.369, 24.586], [5.761, 8.789, 18.396], [8.917, 3.698, 19.354], [2.984, 3.534, 14.741], [8.024, 7.544, 19.25], [5.148, 9.365, 24.528], [9.11, 4.114, 24.158], [5.154, 2.365, 24.534], [5.156, 5.869, 24.533], [7.958, 9.365, 24.593], [2.388, 4.118, 22.771], [3.52, 7.389, 19.762], [10.437, 4.298, 20.551], [10.36, 4.114, 22.572], [10.385, 0.584, 16.833], [4.316, 10.161, 17.238], [0.846, 4.13, 18.636], [1.912, 0.208, 16.386], [3.784, 2.33, 20.794], [7.473, 3.184, 13.916], [5.539, 5.641, 15.719], [4.511, 8.278, 16.111], [1.392, 3.504, 13.089], [2.915, 2.676, 17.425], [0.292, 5.075, 16.076], [5.793, 7.127, 16.731], [8.824, 2.216, 17.214], [8.502, 8.571, 14.834], [2.578, 1.946, 15.772], [3.437, 5.864, 14.898], [6.941, 9.831, 14.625], [5.376, 2.876, 14.231], [9.772, 7.1, 14.727], [9.959, 3.872, 17.273], [5.766, 9.082, 12.383], [8.48, 1.035, 19.973], [9.808, 4.474, 13.779], [8.536, 5.101, 17.336], [1.456, 5.72, 13.831]]}, "structure_after_r2SCAN": {"cell_angstrom": [10.5, 10.5, 30.0], "elements": "Si Si O O O O Si Si O Si Si Si O O Si O O O O O Si Si Si O Si Si O O Si Si O Si O O O O O Si Si O O O O O O O O O O O Si O Si O O O Si O O O Si O O O O O O O O Si Si O O O O O Hf Hf Hf O O O Hf O O O O O Hf O Hf O Hf O O O O Hf O O Hf O Hf Hf Hf O O Hf Hf O Hf O O O O O Hf O O O O O Hf Hf Hf O Hf O Hf O O O O O O Hf O O O O O Hf O Hf Gd O O O O O O Gd O O Nb O Nb Nb Gd O Gd O Nb O O O O O", "tags": "111011101000100000101010100111110001000011100110010010100101111001100101112111111212122221212121122212221112112222121112212121122211112222221121111111111111111111111111", "positions_angstrom": [[1.858, -0.174, 12.607], [8.216, 0.967, 9.38], [1.757, 5.694, 9.704], [2.651, 1.291, 7.403], [4.553, 0.779, 15.744], [8.088, 7.665, 13.015], [6.618, 10.179, 13.322], [8.625, 1.405, 6.294], [2.937, 9.246, 13.198], [2.862, 2.906, 7.334], [1.826, 6.92, 8.687], [10.411, 3.842, 6.244], [5.647, 0.9, 13.246], [6.499, 3.457, 7.567], [7.624, 4.631, 7.611], [4.256, 3.054, 6.412], [7.015, 5.874, 6.787], [8.949, 10.359, 5.871], [9.377, 0.383, 10.376], [7.37, 8.236, 5.746], [9.479, 0.416, 11.999], [3.783, 0.12, 7.441], [2.735, 4.465, 10.098], [3.461, 9.398, 6.41], [6.951, 7.652, 11.879], [7.291, 8.768, 8.952], [8.755, 1.414, 7.937], [9.767, 9.431, 15.219], [4.065, 8.29, 12.516], [7.565, 3.88, 10.401], [8.044, -0.094, 12.552], [5.173, 4.993, 11.751], [2.096, 7.242, 5.54], [6.136, 8.044, 8.062], [7.091, 1.838, 5.808], [4.666, 4.322, 13.13], [9.135, 4.276, 7.157], [0.604, 6.722, 6.028], [6.324, 7.329, 6.598], [3.176, 3.6, 8.792], [2.042, 1.084, 13.601], [0.24, 10.022, 12.511], [7.696, 2.32, 10.034], [7.843, 4.937, 9.175], [9.776, 2.42, 5.662], [7.46, 8.087, 10.416], [3.819, 8.331, 10.923], [1.421, 3.504, 6.827], [3.222, 7.095, 7.863], [8.617, 4.18, 11.605], [3.409, 7.758, 6.385], [8.639, 8.682, 7.993], [8.837, 3.295, 12.952], [4.869, 7.239, 5.876], [0.618, 1.818, 16.154], [10.0, 7.893, 5.763], [8.78, 8.806, 6.344], [2.28, -0.036, 11.033], [7.026, 10.352, 9.2], [6.08, 3.894, 10.988], [0.121, 5.278, 14.774], [6.185, 6.273, 11.814], [2.047, 3.51, 11.163], [5.224, 0.85, 7.216], [3.758, 9.966, 8.902], [4.102, 6.943, 13.285], [3.984, 5.284, 10.722], [0.204, 5.249, 5.407], [0.657, 6.54, 7.645], [2.848, 9.302, 10.041], [5.748, 2.313, 6.695], [1.652, 8.37, 9.434], [9.266, 4.934, 20.707], [6.378, -0.117, 18.658], [8.165, 1.453, 24.617], [7.502, 7.254, 16.29], [7.829, 4.669, 19.219], [5.175, 3.119, 20.514], [5.559, 6.705, 20.192], [3.447, 3.511, 19.646], [6.505, 1.415, 20.924], [2.915, 4.958, 24.611], [10.327, 6.712, 20.459], [10.607, 1.456, 24.56], [0.919, 0.206, 18.761], [8.167, 4.952, 24.612], [2.908, 8.457, 24.615], [10.56, 6.709, 22.603], [9.312, 6.705, 24.19], [9.229, 9.168, 17.81], [6.725, 8.453, 23.09], [1.105, 1.517, 20.93], [9.312, -0.298, 24.192], [1.328, 4.966, 20.977], [7.838, 3.2, 22.8], [5.974, 5.427, 18.57], [9.259, 8.419, 20.596], [4.059, -0.296, 24.19], [5.311, -0.297, 22.605], [7.84, -0.299, 22.804], [2.58, 1.441, 19.348], [5.311, 6.702, 22.603], [4.059, 6.706, 24.187], [4.061, 3.205, 24.192], [10.559, -0.489, 20.508], [6.336, 8.561, 20.892], [9.754, 1.959, 12.542], [1.475, 4.958, 23.084], [7.877, 8.675, 19.114], [6.374, 4.878, 20.939], [6.725, 4.952, 23.089], [7.839, 6.704, 22.802], [5.311, 3.203, 22.607], [10.562, -0.296, 22.604], [1.204, 8.426, 20.977], [10.608, 4.957, 24.557], [2.512, 5.273, 18.894], [3.715, -0.341, 19.132], [0.818, 6.353, 18.835], [2.589, 6.708, 22.796], [2.59, -0.293, 22.798], [3.337, 5.501, 17.19], [6.724, 1.45, 23.09], [7.726, 1.397, 18.89], [1.472, 8.458, 23.085], [6.476, 2.987, 18.975], [5.245, -0.161, 20.464], [10.603, 8.458, 24.559], [1.476, 1.456, 23.087], [2.914, 1.457, 24.616], [5.846, 7.919, 18.459], [9.091, 2.85, 19.405], [3.138, 3.099, 14.879], [8.171, 6.67, 19.262], [5.35, 8.453, 24.558], [9.312, 3.201, 24.187], [5.356, 1.453, 24.564], [5.358, 4.957, 24.563], [8.16, 8.453, 24.623], [2.59, 3.206, 22.8], [3.713, 6.447, 19.962], [10.617, 3.426, 20.593], [10.562, 3.202, 22.602], [10.548, -0.108, 16.871], [4.539, 9.482, 17.157], [1.013, 3.359, 18.698], [2.044, -0.418, 16.301], [4.009, 1.427, 20.818], [7.585, 2.992, 13.841], [5.705, 4.894, 15.709], [4.607, 7.526, 16.074], [1.582, 3.222, 13.144], [3.025, 1.944, 17.519], [0.346, 4.506, 16.187], [5.872, 6.358, 16.853], [8.978, 1.397, 17.274], [8.504, 8.117, 14.892], [2.746, 1.369, 15.75], [3.582, 5.581, 14.933], [6.974, 9.458, 14.733], [5.539, 2.732, 14.442], [9.77, 6.615, 14.875], [10.112, 3.135, 17.326], [5.811, 8.846, 12.462], [8.708, 0.149, 20.007], [9.977, 4.112, 13.792], [8.554, 4.254, 17.379], [1.557, 5.392, 14.063]]}, "run_times": ["melt and quench of 2 cells with the learned potential PET-MAD, 64 runs (168 atoms): 2,176 to 6,065 s each on 4 vCPUs (AMD EPYC, Intel Xeon).", "r²SCAN relaxation in VASP, 128 runs (168 atoms): 936 to 8,833 s each on 16 vCPUs (AMD EPYC, Intel Xeon).", "HSE06 single point in VASP, 4 runs (168 atoms): 1,689 to 2,091 s each on 16 vCPUs (AMD EPYC)."]}